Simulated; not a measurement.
{"formula": "Na2ThNpN4", "space_group": "P2/m", "property": "orbital make-up of the electronic states", "method": {"name": "r²SCAN, with Löwdin's projections of the states", "program": "our DFT code", "known_error": "In our tests on 61 crystals, our DFT code and VASP agreed within 0.05 eV on a centre and 1 point on a share nine times in ten, but another choice of orbitals often changes a share by 10 to 60% of itself, and typically moves a centre by 0.1 eV, or by 0.3 for an early metal's d and 0.7 for a metal's p."}, "notes": ["Our DFT code projects the states on free atoms' orbitals, made orthogonal by Löwdin's method, and our own script averages over energy, so counts and shares are approximate.", "A shell's centre is the mean energy of the middle 80% of its filled states, over all its element's atoms, and its marks are the means around their 10% and 90% points. Its count includes its share of the bonds, so a formally empty shell has one too.", "What a shell has below the lowest energy that is counted, as in the 2s bands of N, O and F, is left out, so its count can be short.", "Energies are from the valence-band top, and states are counted down to −12 eV. A shell may have gaps between its marks, so its centre is a mean and needn't be a level. Weight in a distant band can pull a mark far out, and the centre too.", "In reality the 5f states of Np are much changed by spin–orbit coupling and by correlation, which are left out, so their figures are only a rough guide.", "The shares of the highest filled and the lowest empty state are means over any states that are degenerate with them. Those within 0.3 eV can differ, since a flatter band nearby can outweigh that state.", "In reality the 5f states of Th and Np are much changed by spin–orbit coupling and by correlation, which are left out, so their figures are only a rough guide.", "The rest of the states lies in shells that aren't named, such as most elements' outer s, or in no orbital, as between the atoms. Most metals' empty p shells aren't projected on, so their neighbours' counts and shares take in part of that weight.", "The d shells of Th and Np are wide enough to take in part of the neighbours' states, so their weight in the filled states can be too high.", "The f shell of Th is empty in the free atom, so its count is mixed in from other states, and its weight in the filled states depends much on the projection.", "These states are calculated without spin–orbit coupling, which would split Th 5f and Th 6d.", "The remaining notes are on the crystal's structure and ground state.", "A partly filled 5f shell has several states in r²SCAN, and a calculation can end in one that is up to 0.1 eV per atom above the lowest, with another gap and another ranking of the magnetic orders.", "The ground state's moments on neptunium are the spins alone, without the orbital moments that spin–orbit coupling brings. The real moments on neptunium, and their order, may be quite different, or they may vanish.", "r²SCAN puts the filled 5f levels of neptunium too high and the empty ones too low, so the real gap may be much wider than r²SCAN's.", "With spin–orbit coupling a gap in r²SCAN is usually too narrow, so it needn't be nearer the real one than the gap without.", "r²SCAN can choose the wrong magnetic order, or give one to a crystal that really has none."], "values": {"filled_shells": {"Th 6d": {"electrons_per_atom": 1.8, "centre_eV": -2.68, "lower_mark_eV": -6.4, "upper_mark_eV": -1.3}, "Th 5f": {"electrons_per_atom": 0.7, "centre_eV": -1.6, "lower_mark_eV": -5.3, "upper_mark_eV": -0.5}, "Np 6d": {"electrons_per_atom": 1.9, "centre_eV": -2.83, "lower_mark_eV": -4.9, "upper_mark_eV": -1.4}, "Np 5f": {"electrons_per_atom": 3.8, "centre_eV": -1.27, "lower_mark_eV": -2.6, "upper_mark_eV": -0.2}, "N 2p": {"electrons_per_atom": 3.9, "centre_eV": -2.05, "lower_mark_eV": -3.4, "upper_mark_eV": -0.8}}, "shares_within_0.3_eV_of_the_valence_band_top_percent": {"Np 5f": 70, "N 2p": 23, "Th 5f": 2, "Th 6d": 1, "the rest": 4}, "shares_within_0.3_eV_of_the_conduction_band_bottom_percent": {"Np 5f": 83, "N 2p": 7, "Th 6d": 5, "Th 5f": 1, "Np 6d": 1, "the rest": 3}, "shares_of_the_highest_filled_state_percent": {"N 2p": 55, "Np 5f": 31, "Th 5f": 4, "the rest": 10}, "shares_of_the_lowest_empty_state_percent": {"Np 5f": 81, "Th 6d": 11, "N 2p": 5, "the rest": 3}}, "structure": {"cell": {"a": 5.996, "b": 3.593, "c": 6.169, "beta": 110.19}, "sites": [["Na", "1a", 0, 0, 0], ["Na", "1f", 0, 0.5, 0.5], ["Th", "1e", 0.5, 0.5, 0], ["Np", "1g", 0.5, 0, 0.5], ["N", "2m", 0.3185, 0, 0.7335], ["N", "2n", 0.3108, 0.5, 0.288]], "relaxed_in": "r²SCAN", "starting_structure": "a calculated one from the Alexandria database"}, "ground_state": {"method": "r²SCAN", "program": "our DFT code", "energy_above_hull_meV_per_atom": 15, "magnetic_order": "antiferromagnetic"}, "run_times": {"this_property": ["Our DFT code, r²SCAN single point with density of states (16 atoms, 100 k-points, 800-point k-mesh for the density of states, spin-polarised): 28 s on 16 vCPUs (AMD EPYC)."]}}